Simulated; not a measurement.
{"formula": "Hg2Ta2O7", "space_group": "Fd-3m", "property": "relaxed structure and formation energy", "method": {"name": "r²SCAN", "program": "our DFT code", "known_error": "On oxides and halides in our tests, it missed measured formation enthalpies by 0.07 eV per atom and volumes by 1% on average. Its competing phases and elements may have used any of our builds. Put on one zero, their energies agreed within 0.13 meV per atom in nine of ten, but about one magnetic run in fifty ended in another state."}, "notes": ["A learned potential took the relaxation's first steps, and DFT finished it. No distortion of lower symmetry was looked for, except any that an order of spins or orbitals brings, so the crystal may be unstable against one.", "The values with spin–orbit coupling rest on a further run, with no atom moved. All the others leave it out. In our tests on six compounds, our DFT code and VASP differed by 0.01 eV per atom on average in the coupling's effect on the formation energy.", "The hull is built from a list of measured and predicted phases of these elements, in the same method. Most of those were relaxed by a learned potential and then loosely by DFT, which in a few left the potential's cell as it was.", "In our tests the cohesive energies of 22 transition metals missed by 0.4 eV per atom on average, and a compound carries its elements' errors in proportion.", "A label such as O1 counts that element's sites, in the structure's order.", "The formation energy is relative to solid Hg, bcc Ta and O₂ molecules.", "Our list of phases has no other structure of this formula, so none was compared."], "structure": {"origin_choice": 2, "cell": {"a": 10.482}, "sites": [["Hg", "16c", 0, 0, 0], ["Ta", "16d", 0.5, 0.5, 0.5], ["O", "8a", 0.125, 0.125, 0.125], ["O", "48f", 0.4353, 0.125, 0.125]], "relaxed_in": "r²SCAN", "before_relaxation": {"source": "a calculated one from the Open Quantum Materials Database", "space_group": "Fd-3m", "origin_choice": 2, "cell": {"a": 10.502}, "sites": [["Hg", "16c", 0, 0, 0], ["Ta", "16d", 0.5, 0.5, 0.5], ["O", "8a", 0.125, 0.125, 0.125], ["O", "48f", 0.4348, 0.125, 0.125]]}}, "values": {"formation_energy_eV_per_atom": -2.153, "energy_above_hull_meV_per_atom": 0, "cohesive_energy_eV_per_atom": 5.49, "band_gap_eV": 1.07, "gap_is_direct": false, "least_direct_gap_eV": 1.6, "density_g_per_cm3": 10.09, "volume_Å3_per_atom": 13.09, "magnetic_order": "none", "formation_energy_with_spin_orbit_eV_per_atom": -2.142, "band_gap_with_spin_orbit_eV": 0.98, "least_direct_gap_with_spin_orbit_eV": 1.51, "dimensions_of_bonding": 3, "is_polar": false, "nearest_neighbours_Å": {"Ta–O": 1.97, "Hg–O": 2.27}, "neighbours": {"Hg": "8 O (2 at 2.27 and 6 at 2.68 Å, the nearest two 180° apart)", "Ta": "6 O at 1.97 Å [TaO₆ octahedron]", "O1": "4 Hg at 2.27 Å", "O2": "2 Ta at 1.97 Å (140° apart) and 2 Hg at 2.68 Å"}, "shortest_distances_of_other_pairs_Å": {"Hg–Hg": 3.71, "Hg–Ta": 3.71, "Ta–Ta": 3.71}, "lowest_mixture_of_other_formulas": [{"formula": "HgTa2O6", "space_group": "P2_1/c", "share_of_atoms": 0.818, "formation_energy_eV_per_atom": -2.514, "structure_is_from": "our own calculations"}, {"formula": "HgO", "space_group": "Pnma", "share_of_atoms": 0.182, "formation_energy_eV_per_atom": -0.403, "structure_is_from": "the Materials Project"}], "energy_above_that_mixture_meV_per_atom": -23}, "measured": ["Measured: band gap 1.8 eV.", "Measured: band gap 1.8 eV (n-type electrode)."], "notes_on_the_results": {"notes": ["Through its 8 O, Hg shares edges with 6 Hg and 6 Ta. Through its 6 O, Ta shares edges with 6 Hg, and corners with 6 Ta (Ta–O–Ta 140°).", "The relaxed crystal is itself among the listed phases, one built by analogy with a form of Hg₂Nb₂O₇.", "No moments survive from a start with parallel spins.", "The band gap is indirect, from a point near k = (0.4, 0.4, 0) to Γ. The least direct gap lies at Γ. Here k is in the reciprocal axes of the conventional cell.", "At its size, the gap in r²SCAN is typically 20 to 40% too narrow, by our tests, and can be under half the real one."]}, "run_times": {"relaxation_and_ground_state": ["The learned potential PET-MAD, first guess at the structure, which DFT may not use (22 atoms): 12 s on 4 vCPUs (AMD EPYC).", "Our DFT code, r²SCAN single point, 3 runs (22 atoms): from 5 s (3×3×3 k-mesh) to 12 s (5×5×5 k-mesh) on 4 vCPUs (Intel Xeon), summing to 29 s.", "Our DFT code, r²SCAN relaxation (22 atoms, 3×3×3 k-mesh, 4 steps): 11 s on 4 vCPUs (Intel Xeon).", "Our DFT code, r²SCAN single point with band energies, 2 runs (22 atoms, 3×3×3 k-mesh): 14 s (bands at 15 k-points) and 15 s (bands at 21 k-points) on 4 vCPUs (Intel Xeon).", "Our DFT code, r²SCAN+SOC single point with band energies (22 atoms, 3×3×3 k-mesh, bands at 7 k-points): 6 s on 16 vCPUs (Intel Xeon).", "Together these used 7.0 vCPU-minutes."]}}